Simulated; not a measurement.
{"formula": "Sc2InO", "space_group": "Cmcm", "property": "relaxed structure and formation energy", "method": {"name": "r²SCAN", "program": "dft", "known_error": "On compounds other than oxides and halides in our tests, it missed measured formation enthalpies by 0.06 eV per atom and volumes by 1.6% on average. Its competing phases and elements may have used any of our builds. Put on one zero, their energies agreed within 0.13 meV per atom in nine of ten, but about one magnetic run in fifty ended in another state."}, "notes": ["A learned potential took the relaxation's first steps, and DFT finished it. No distortion of lower symmetry was looked for, except any that an order of spins or orbitals brings, so the crystal may be unstable against one.", "The hull is built from a list of measured and predicted phases of these elements, in the same method. Most of those were relaxed by a learned potential and then loosely by DFT, which in a few left the potential's cell as it was.", "In our tests the cohesive energies of 22 transition metals missed by 0.4 eV per atom on average, and a compound carries its elements' errors in proportion.", "The states at the Fermi level are averaged over about 0.1 eV.", "A label such as Sc1 counts that element's sites, in the structure's order.", "The formation energy is relative to hcp Sc (ferromagnetic in r²SCAN, unlike the real metal; the moments lower that metal by about 40 meV per Sc atom), tetragonal In and O₂ molecules.", "Our list of phases has no other structure of this formula, so none was compared."], "values": {"formation_energy_eV_per_atom": -1.886, "energy_above_hull_meV_per_atom": 31, "cohesive_energy_eV_per_atom": 5.21, "band_gap_eV": 0.0, "states_at_fermi_level_per_eV_per_atom": 0.41, "unenhanced_sommerfeld_coefficient_mJ_per_K2_per_mol_of_atoms": 0.97, "density_g_per_cm3": 5.24, "volume_Å3_per_atom": 17.49, "magnetic_order": "none", "dimensions_of_bonding": 3, "is_polar": false, "nearest_neighbours_Å": {"Sc–O": 2.08, "Sc–In": 2.99}, "neighbours": {"Sc1": "1 O at 2.08 Å, 6 In (4 at 2.99 and 2 at 3.29 Å) and 6 Sc (2 at 3.34, 2 at 3.35 and 2 at 3.38 Å)", "Sc2": "4 O (2 at 2.17 and 2 at 2.18 Å), 8 Sc (4 at 2.99, 2 at 3.34 and 2 at 3.35 Å) and 4 In (2 at 3.43 and 2 at 3.44 Å)", "In": "10 Sc at 2.99 to 3.44 Å and 2 In at 3.21 Å", "O": "5 Sc (1 at 2.08, 2 at 2.17 and 2 at 2.18 Å) [OSc₅ square pyramid]"}, "lowest_mixture_of_other_formulas": [{"formula": "ScIn", "space_group": "P4/mmm", "share_of_atoms": 0.375, "formation_energy_eV_per_atom": -0.556, "structure_is_from": "the Materials Project"}, {"formula": "Sc2O3", "space_group": "Ia-3", "share_of_atoms": 0.312, "formation_energy_eV_per_atom": -3.857, "structure_is_from": "the Materials Project"}, {"formula": "Sc3InO", "space_group": "Pm-3m", "share_of_atoms": 0.312, "formation_energy_eV_per_atom": -1.612, "structure_is_from": "OQMD"}], "energy_above_that_mixture_meV_per_atom": 31}, "structure": {"cell": {"a": 4.226, "b": 15.633, "c": 4.237}, "sites": [["Sc", "4c", 0, 0.0844, 0.25], ["Sc", "4c", 0, 0.7496, 0.25], ["In", "4c", 0, 0.423, 0.25], ["O", "4c", 0, 0.2177, 0.25]], "relaxed_in": "r²SCAN", "before_relaxation": {"source": "a calculated one from the Alexandria database", "space_group": "Cmcm", "cell": {"a": 4.222, "b": 15.736, "c": 4.295}, "sites": [["Sc", "4c", 0, 0.0846, 0.25], ["Sc", "4c", 0, 0.7516, 0.25], ["In", "4c", 0, 0.4219, 0.25], ["O", "4c", 0, 0.2176, 0.25]]}}, "notes_on_the_results": {"notes": ["Through its 1 O, Sc1 shares corners with 4 Sc (Sc–O–Sc 103 to 104°). Through its 4 O, Sc2 shares edges with 4 Sc, and corners with 8 Sc (Sc–O–Sc 103 to 153°). That count leaves out In.", "The relaxed crystal is itself among the listed phases, one from Alexandria.", "No lower state came from starting with parallel spins."]}, "run_times": {"relaxation_and_ground_state": ["The learned potential PET-MAD, first guess at the structure, which DFT may not use (8 atoms): 12 s on 4 vCPUs (AMD EPYC).", "r²SCAN single point, 5 runs (8 atoms): from 6 s (280 k-points, light settings) to 14 s (672 k-points) on 4 vCPUs, summing to 45 s.", "r²SCAN relaxation, 2 runs (8 atoms): 10 s (280 k-points, 6 steps) and 24 s (672 k-points, 7 steps) on 4 vCPUs (AMD EPYC 9R45).", "r²SCAN single point with band energies (8 atoms, 336 k-points, bands at 302 k-points): 10 s on 16 vCPUs (AMD EPYC).", "Together these used 8.7 vCPU-minutes."]}}